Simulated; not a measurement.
{"formula": "VOs", "space_group": "Pm-3m", "property": "relaxed structure and formation energy", "method": {"name": "r²SCAN", "program": "dft", "known_error": "On magnetic metals in our tests, it missed measured formation enthalpies by 0.08 eV per atom and volumes by 2% on average. Its competing phases and elements may have used one too. Put on one zero, their energies agreed within 0.13 meV per atom in nine of ten, but about one magnetic run in fifty ended in another state."}, "notes": ["A learned potential took the relaxation's first steps, and DFT finished it. No distortion of lower symmetry was looked for, except any that an order of spins or orbitals brings, so the crystal may be unstable against one.", "The values with spin–orbit coupling rest on a further run, with no atom moved and the spins started along c. All the others leave it out.", "The hull is built from a list of measured and predicted phases of these elements, in the same method. Most of those were relaxed by a learned potential and then loosely by DFT, which in a few left the potential's cell as it was.", "In our tests the cohesive energies of 22 transition metals missed by 0.4 eV per atom on average, and a compound carries its elements' errors in proportion.", "The states at the Fermi level are averaged over about 0.1 eV.", "The formation energy is relative to bcc V and hcp Os.", "r²SCAN can give a metal moments that are too large, or that the real one lacks, and can choose the wrong order."], "values": {"formation_energy_eV_per_atom": -0.324, "energy_above_hull_meV_per_atom": 13, "cohesive_energy_eV_per_atom": 6.72, "band_gap_eV": 0.0, "states_at_fermi_level_per_eV_per_atom": 0.76, "unenhanced_sommerfeld_coefficient_mJ_per_K2_per_mol_of_atoms": 1.8, "density_g_per_cm3": 14.69, "volume_Å3_per_atom": 13.63, "magnetic_order": "ferromagnetic", "kind_of_order_is_decided_in_this_method": true, "net_moment_μB_per_formula_unit": 0.74, "formation_energy_with_spin_orbit_eV_per_atom": -0.319, "band_gap_with_spin_orbit_eV": 0.0, "states_at_fermi_level_with_spin_orbit_per_eV_per_atom": 0.8, "dimensions_of_bonding": 3, "is_polar": false, "nearest_neighbours_Å": {"V–Os": 2.61}, "neighbours": {"V": "8 Os at 2.61 Å and 6 V at 3.01 Å", "Os": "8 V at 2.61 Å and 6 Os at 3.01 Å"}, "lowest_mixture_of_other_formulas": [{"formula": "V4Os3", "space_group": "R-3", "share_of_atoms": 0.875, "formation_energy_eV_per_atom": -0.386, "structure_is_from": "our own calculations"}, {"formula": "Os", "share_of_atoms": 0.125}], "energy_above_that_mixture_meV_per_atom": 13}, "structure": {"cell": {"a": 3.009}, "sites": [["V", "1a", 0, 0, 0], ["Os", "1b", 0.5, 0.5, 0.5]], "relaxed_in": "r²SCAN", "before_relaxation": {"source": "a calculated one from the Materials Project", "space_group": "Pm-3m", "cell": {"a": 3.017}, "sites": [["V", "1a", 0, 0, 0], ["Os", "1b", 0.5, 0.5, 0.5]]}}, "notes_on_the_results": {"notes": ["Learned potentials relaxed some other structures of this formula and put them higher, and DFT didn't calculate them. The nearest are in space groups Cmmm and P-6m2, and are estimated to lie about 180 and 305 meV per atom higher.", "The relaxed crystal is itself among the listed phases, one from the Materials Project, and the Materials Project or the COD lists a sample in its space group."]}, "run_times": {"relaxation_and_ground_state": ["r²SCAN single point, 5 runs (2 atoms): from 4 s (2,916 k-points, light settings) to 7 s (2,662 k-points, spin-polarised, light settings) on 4 vCPUs (AMD EPYC), summing to 30 s.", "r²SCAN relaxation, 2 runs (2 atoms, spin-polarised, 4 steps): 9 s (3,456 k-points) and 15 s (8,788 k-points) on 4 vCPUs (AMD EPYC).", "r²SCAN single point, 5 runs (spin-polarised, light settings): from 9 s (4 atoms, 11×11×11 k-mesh) to 1.9 min (8 atoms, 864 k-points) on 4 vCPUs (AMD EPYC), summing to 4.2 min.", "r²SCAN relaxation (4 atoms, 648 k-points, spin-polarised, 4 steps): 29 s on 4 vCPUs (AMD EPYC).", "r²SCAN relaxation (4 atoms, 3,630 k-points, spin-polarised, 5 steps): 64 s on 16 vCPUs (AMD EPYC).", "r²SCAN single point with band energies (2 atoms, 8,788 k-points, bands at 288 k-points, spin-polarised): 16 s on 4 vCPUs (AMD EPYC).", "r²SCAN single point with density of states (2 atoms, 5,324 k-points, spin-polarised): 12 s on 4 vCPUs (AMD EPYC).", "r²SCAN+SOC single point with density of states (2 atoms, 5,324 k-points): 2.0 min on 4 vCPUs (AMD EPYC).", "Together these used 50 vCPU-minutes."]}}